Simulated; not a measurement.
{"formula": "Sc2Fe3Cu", "space_group": "P6_3/mmc", "property": "orbital make-up of the electronic states", "method": {"name": "r²SCAN, with Löwdin's projections of the states", "program": "our DFT code", "known_error": "In our tests on 61 crystals, our DFT code and VASP agreed within 0.05 eV on a centre and 1 point on a share nine times in ten, but another choice of orbitals often changes a share by 10 to 60% of itself, and typically moves a centre by 0.1 eV, or by 0.3 for an early metal's d and 0.7 for a metal's p."}, "notes": ["Our DFT code projects the states on free atoms' orbitals, made orthogonal by Löwdin's method, and our own script averages over energy, so counts and shares are approximate.", "A shell's centre is the mean energy of the middle 80% of its filled states, over all its element's atoms, and its marks are the means around their 10% and 90% points. Its count includes its share of the bonds, so a formally empty shell has one too.", "Energies are from the Fermi level, and states are counted down to −12 eV, or −17 for Sc 3d. A shell may have gaps between its marks, so its centre is a mean and needn't be a level. Weight in a distant band can pull a mark far out, and the centre too.", "Densities of states are of both spins, and are converged to about 5%, except beside narrow peaks and in dips. Those at the Fermi level are averaged over about 0.1 eV, so beside a steep edge they take in its tail.", "The rest of the states lies in shells that aren't named, such as most elements' outer s, or in no orbital, as between the atoms. Most metals' empty p shells aren't projected on, so their neighbours' counts and shares take in part of that weight.", "The d shell of Sc is wide enough to take in part of the neighbours' states, so its weight in the filled states and at the Fermi level can be too high.", "The remaining notes are on the crystal's structure and ground state.", "r²SCAN puts the magnetic metals Cr, Fe and Co too low in energy beside many of their compounds, so one that has been made can seem unstable, most of all where that element is among its competing phases.", "r²SCAN can give a metal moments that are too large, or that the real one lacks, and can choose the wrong order."], "structure": {"cell": {"a": 4.957, "c": 8.315}, "sites": [["Sc", "4f", "1/3", "2/3", 0.0638], ["Fe", "6h", 0.83, 0.66, 0.25], ["Cu", "2a", 0, 0, 0]], "relaxed_in": "r²SCAN", "starting_structure": "a calculated one from the Alexandria database"}, "values": {"filled_shells": {"Sc 3d": {"electrons_per_atom": 2.0, "centre_eV": -1.78, "lower_mark_eV": -4.2, "upper_mark_eV": -0.3}, "Fe 3d": {"electrons_per_atom": 6.8, "centre_eV": -2.38, "lower_mark_eV": -4.1, "upper_mark_eV": -0.7}, "Cu 3d": {"electrons_per_atom": 9.6, "centre_eV": -3.61, "lower_mark_eV": -4.3, "upper_mark_eV": -2.4}}, "states_at_the_fermi_level_per_eV_per_atom": 0.7, "mean_states_per_eV_per_atom_in_ranges_from_the_fermi_level": {"−1.5 to 0 eV": 1.02, "−0.3 to 0 eV": 0.8, "0 to 0.3 eV": 0.83, "0 to 1.5 eV": 0.73}, "shares_at_the_fermi_level_percent": {"Fe 3d": 49, "Sc 3d": 25, "Cu 3d": 4, "the rest": 23}, "states_at_the_fermi_level_per_eV_per_atom_of_its_element": {"Sc 3d": 0.51, "Fe 3d": 0.69, "Cu 3d": 0.15}}, "ground_state": {"method": "r²SCAN", "program": "our DFT code", "energy_above_hull_meV_per_atom": 66, "magnetic_order": "ferrimagnetic"}, "notes_on_the_results": {"notes": ["Within 1.5 eV of the Fermi level the density of states, per eV and atom and averaged over about 0.1 eV, is highest (1.79) at −0.75 eV. It stays above half of that from −1.23 to −0.58 eV. Within 1.5 eV of the Fermi level it is lowest (0.54) at +1.20 eV."]}, "run_times": {"this_property": ["Our DFT code, r²SCAN single point with density of states (12 atoms, 320 k-points, 1,800-point k-mesh for the density of states, spin-polarised): 53 s on 16 vCPUs (Intel Xeon)."]}}